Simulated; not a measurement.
{"subject": "A step of wet etching: the Si–N bond of SiH(NH₂)₂–NHSiH₃, attacked in water by HF, with 3 further water molecules", "context": "The cluster is a free molecule that stands for one site of hydrogen-rich nitride or polysilazane, with no lattice to hold it. The etchant is met in dilute HF. Clusters and etchants are crossed systematically, so this needn't be a workable etch, and one step's rate isn't a film's etch rate.", "cluster_smiles": "N[SiH:1](N)[NH:2][SiH3]", "etchant_smiles": "[FH:3]", "numbered_atoms": "1 is the centre, 2 leaves it, and 3 or an atom like it attacks. Protons on N, O, S and halogens are free to move, so the names are of the starting forms.", "total_charge": 0, "method": {"search": "A learned potential (OrbMol-v2), with a correction for the solvent that we fitted to DFT, searched at random for the complexes, intermediates and saddles, with protons passing directly or by way of the other molecules. It kept only paths on which the named etchant breaks the named bond, though a water may bind the centre too, and which leave the cluster's other bonds whole. So an attack by another of the molecules, on another bond or on a capping group may be faster. Most of that search ran on a quicker network that we taught to copy the potential, which then refined the lowest. All structures are closed shells, so no path by way of radicals, or of the solid's own electrons and holes, was searched.", "structures_and_vibrations": "B3LYP-D4 in PySCF, in a C-PCM continuum of water with SMD's radii (but at least 2 Å for metals), then converged the lowest candidates, followed each saddle downhill to both its ends by relaxations in short steps, and gave the vibrations, by differences of its forces. Its basis is def2-SVP on H to F, and def2-TZVP on heavier atoms without the main groups' f functions, with diffuse functions on N, chalcogens and halogens. Every structure, vibration and energy here is from DFT or beyond. ", "energies": "Final energies are single points by PySCF, in the def2-TZVPD basis with density fitting, in SMD's continuum of water at 25 °C, with SMD18's radii for Br and I and at least 2 Å for each metal. Elements past Kr have def2's scalar-relativistic core potentials, and there is no other relativity, no spin–orbit coupling and no counterpoise correction. The second continuum is C-PCM, with 1.2 times the van der Waals radii (1.32 Å for H, and at least 2.4 Å for metals) and no surface tensions. The values in a vacuum are on the same structures. There most ions with two or more negative charges don't bind their last electrons, which only the basis holds in. CCSD(T) is a composite estimate of its basis limit in a vacuum, with ωB97M-V's solvation energy added: Hartree–Fock in quadruple zeta, MP2's correlation extrapolated from triple and quadruple zeta (both by PySCF), and Psi4's DLPNO-CCSD(T) less its local MP2 in triple zeta, with its normal cut-offs, but for a tight one on pairs and looser ones on triples. The bases are jun-cc-pV(n+d)Z for H, B to F and Al to Cl, cc-pwCVnZ for the d block, and aug-cc-pwCVnZ less its highest diffuse shell for the heavier p block, with core potentials from Cu on. The d block's outer cores and the heavier p block's d shells are correlated, and other cores are frozen. On 14 small reactions of ours, the local approximation was 0.014 eV (0.6% of their mean size) from canonical CCSD(T) on average, and at most 0.04 eV (3%), and bound every complex a little too weakly.", "charges_and_bond_orders": "Charges, Wiberg's bond orders (both in intrinsic atomic orbitals) and frontier levels are ωB97M-V's in SMD. Atoms are numbered by their lines in that point's own structure, and angles are in degrees.", "free_energies": "A free energy adds to each method's energy the zero-point and thermal terms of a rigid rotor and harmonic oscillator, with Grimme's free-rotor entropy for soft modes, at 1 mol/L. Each state is the lowest arrangement that was found for it, with no symmetry number or entropy of conformers, so values are for one bond. Changes of conformer and of hydrogen bonds, the moves of protons away from an intermediate's centre or within the reactants' and products' complexes, and a metal's uptake of water are all taken to be fast.", "barriers_and_rates": "The barrier is the largest rise in free energy along the path, from the separate reactants, their complex, or any intermediate that is reached before that rise's top. B3LYP-D4, with estimated thermal terms, judges which minima off the path are so reached. But where such a minimum seemed deep enough to raise the barrier, and its way in lay within about 30 kJ/mol of that top, ωB97M-V at 25 °C settles it for all methods. Every method's barrier is along the path that is lowest by ωB97M-V, which needn't be its own lowest. Rates are Eyring's, with no tunnelling or recrossing. The continuum is that of pure water at 25 °C at every temperature, which is a rough stand-in for a hot or concentrated bath, and its own entropy is counted in the energy. Bringing molecules together costs a gas's entropy here, so a barrier from the separate reactants probably grows too fast with temperature, by roughly 15 kJ/mol in 100 K, and these rates give no reliable activation energy."}, "known_errors": "These calculations missed their check against measurements, in every method. On 31 measured rates of molecules in water, ωB97M-V's barriers are 13 kJ/mol (17%) off on average, which is over a hundredfold in rate. It orders 49 of 53 clearly different pairs of molecules' rates rightly, but its differences are about as far off as the measured ones are large. Against 19 etch rates of Si, Ge and their compounds, each taken as one site's barrier, it's 27 kJ/mol (30%) off, and orders only 16 of 21 clear pairs rightly, so it doesn't predict selectivities. Its 22 activation energies are 30 kJ/mol (51%) too low on average. No molecule tested an oxidation, fluoride's attack on Si, or any bond of Si or Ge but Si–O, and nothing tested HfO₂, ZrO₂, a low-k film or any III–V compound but AlN. For Si–N bonds, ωB97M-V's barriers are 38 kJ/mol (40%) too low on average against six etch rates of silicon nitride, and they wrongly make it faster than silica in dilute HF. In our own tests, three new searches in place of the one, with an earlier and less thorough way of following them up, moved 102 barriers by 4 kJ/mol (6%) on average, 13 of them by over 10, and by at most 26. Converging and vibrating the structures again in a triple-zeta basis on every atom moved 21 smaller cases' barriers by 1.2 kJ/mol (1.4%) on average, and by at most 4. The forces leave out the grid's response. Adding it, on a finer grid, moved 34 structures' free energies by 0.3 kJ/mol on average (0.4% of a typical barrier), and by at most 3.", "separate_reactants": {"about": "The zero of every level is the cluster alone at 1 mol/L, and the etchant together with its waters at 1 mol/L, each in the continuum.", "cluster": {"centre": "Si2", "centre's_charge": 1.52, "centre's_neighbours": [{"atoms": "Si2–N4", "group": "NH(Si), which leaves", "length_ang": 1.731, "bond_order": 0.76, "charge": -1.2, "hydrogen_bonds_accepted": 0}, {"atoms": "Si2–N1", "group": "NH₂", "length_ang": 1.716, "bond_order": 0.82, "charge": -1.05, "hydrogen_bonds_accepted": 0, "angle_from_the_leaving_atom": 104}, {"atoms": "Si2–N3", "group": "NH₂", "length_ang": 1.718, "bond_order": 0.83, "charge": -1.05, "hydrogen_bonds_accepted": 0, "angle_from_the_leaving_atom": 120}, {"atoms": "Si2–H8", "group": "H", "length_ang": 1.487, "bond_order": 0.84, "charge": -0.22, "angle_from_the_leaving_atom": 106}], "highest_filled_eV": -9.382, "lowest_empty_eV": 0.957}, "etchant_with_its_waters": {"molecules": "HF + 3 H₂O", "highest_filled_eV": -11.694}}, "mechanism": "associative: the centre takes a new group, and the bond breaks afterwards", "lowest_path_found": [{"point": "the reactants' complex", "molecules": "Si₂H₁₀N₃⁺ + F⁻ + 3 H₂O", "free_energy_at_25_C_kJ_per_mol": {"ωB97M-V": 8.9, "PBE0-D3(BJ)": 3.1, "r²SCAN-D4": 3.2, "LC-ωPBE-D3(BJ)": 3.6, "CCSD(T)": 13.0, "ωB97M-V in C-PCM": 17.7}, "energy_without_thermal_terms_by_ωB97M-V_kJ_per_mol": -53.0, "centre": "Si2", "centre's_charge": 1.54, "centre's_neighbours": [{"atoms": "Si2–N4", "group": "NH(Si), which leaves", "length_ang": 1.697, "bond_order": 0.87, "charge": -1.18, "hydrogen_bonds_accepted": 0}, {"atoms": "Si2–N1", "group": "NH₃", "length_ang": 1.823, "bond_order": 0.59, "charge": -0.82, "hydrogen_bonds_accepted": 0, "angle_from_the_leaving_atom": 110}, {"atoms": "Si2–N3", "group": "NH₂", "length_ang": 1.711, "bond_order": 0.84, "charge": -1.02, "hydrogen_bonds_accepted": 1, "angle_from_the_leaving_atom": 111}, {"atoms": "Si2–H12", "group": "H", "length_ang": 1.475, "bond_order": 0.87, "charge": -0.18, "angle_from_the_leaving_atom": 109}]}, {"point": "saddle 1", "what": "Between the two ends of its descents, Si2–F6 forms.", "unstable_mode_per_cm": "78i", "that_mode_mostly_changes": ["Si2–F6"], "free_energy_at_25_C_kJ_per_mol": {"ωB97M-V": 12.3, "PBE0-D3(BJ)": 16.2, "r²SCAN-D4": 10.5, "LC-ωPBE-D3(BJ)": 12.2, "CCSD(T)": 19.4, "ωB97M-V in C-PCM": 22.0}, "energy_without_thermal_terms_by_ωB97M-V_kJ_per_mol": -49.3, "centre": "Si2", "centre's_charge": 1.52, "centre's_neighbours": [{"atoms": "Si2–N4", "group": "NH(Si), which leaves", "length_ang": 1.705, "bond_order": 0.83, "charge": -1.19, "hydrogen_bonds_accepted": 0}, {"atoms": "Si2–N1", "group": "NH₃", "length_ang": 1.844, "bond_order": 0.56, "charge": -0.79, "hydrogen_bonds_accepted": 0, "angle_from_the_leaving_atom": 109}, {"atoms": "Si2–N3", "group": "NH₂", "length_ang": 1.695, "bond_order": 0.9, "charge": -1.04, "hydrogen_bonds_accepted": 0, "angle_from_the_leaving_atom": 122}, {"atoms": "Si2–F6", "group": "F", "length_ang": 2.739, "bond_order": 0.05, "charge": -0.69, "hydrogen_bonds_accepted": 2, "angle_from_the_leaving_atom": 75}, {"atoms": "Si2–H12", "group": "H", "length_ang": 1.477, "bond_order": 0.89, "charge": -0.18, "angle_from_the_leaving_atom": 107}]}, {"point": "intermediate 1", "what": "an adduct", "molecules": "Si₂H₁₀N₃F + 3 H₂O", "free_energy_at_25_C_kJ_per_mol": {"ωB97M-V": -50.3, "PBE0-D3(BJ)": -47.7, "r²SCAN-D4": -52.6, "LC-ωPBE-D3(BJ)": -49.6, "CCSD(T)": -48.7, "ωB97M-V in C-PCM": -46.0}, "energy_without_thermal_terms_by_ωB97M-V_kJ_per_mol": -120.2, "centre": "Si2", "centre's_charge": 1.56, "centre's_neighbours": [{"atoms": "Si2–N4", "group": "NH(Si), which leaves", "length_ang": 1.735, "bond_order": 0.77, "charge": -1.19, "hydrogen_bonds_accepted": 0}, {"atoms": "Si2–N1", "group": "NH₃", "length_ang": 2.027, "bond_order": 0.41, "charge": -0.77, "hydrogen_bonds_accepted": 0, "angle_from_the_leaving_atom": 89}, {"atoms": "Si2–N3", "group": "NH₂", "length_ang": 1.754, "bond_order": 0.74, "charge": -1.01, "hydrogen_bonds_accepted": 1, "angle_from_the_leaving_atom": 120}, {"atoms": "Si2–F6", "group": "F", "length_ang": 1.731, "bond_order": 0.46, "charge": -0.65, "hydrogen_bonds_accepted": 0, "angle_from_the_leaving_atom": 91}, {"atoms": "Si2–H12", "group": "H", "length_ang": 1.485, "bond_order": 0.82, "charge": -0.24, "angle_from_the_leaving_atom": 120}]}, {"point": "saddle 2", "what": "Between the two ends of its descents, H13 moves from O9 to N3.", "unstable_mode_per_cm": "432i", "that_mode_mostly_changes": ["O9–H13", "N3–H13"], "free_energy_at_25_C_kJ_per_mol": {"ωB97M-V": -8.6, "PBE0-D3(BJ)": -13.3, "r²SCAN-D4": -21.9, "LC-ωPBE-D3(BJ)": -13.0, "CCSD(T)": -4.6, "ωB97M-V in C-PCM": -3.5}, "energy_without_thermal_terms_by_ωB97M-V_kJ_per_mol": -70.1, "note": "By ωB97M-V, with the thermal terms, it lies under a neighbouring minimum, and so is no barrier from that side.", "centre": "Si2", "centre's_charge": 1.57, "centre's_neighbours": [{"atoms": "Si2–N4", "group": "NH(Si), which leaves", "length_ang": 1.722, "bond_order": 0.81, "charge": -1.18, "hydrogen_bonds_accepted": 0}, {"atoms": "Si2–N1", "group": "NH₃", "length_ang": 2.014, "bond_order": 0.42, "charge": -0.78, "hydrogen_bonds_accepted": 0, "angle_from_the_leaving_atom": 90}, {"atoms": "Si2–N3", "group": "NH₃", "length_ang": 1.821, "bond_order": 0.61, "charge": -0.86, "hydrogen_bonds_accepted": 0, "angle_from_the_leaving_atom": 116}, {"atoms": "Si2–F6", "group": "F", "length_ang": 1.715, "bond_order": 0.48, "charge": -0.64, "hydrogen_bonds_accepted": 0, "angle_from_the_leaving_atom": 92}, {"atoms": "Si2–H12", "group": "H", "length_ang": 1.478, "bond_order": 0.85, "charge": -0.21, "angle_from_the_leaving_atom": 126}], "other_changing_bonds": [{"atoms": "N3–H13", "length_ang": 1.18, "bond_order": 0.55}, {"atoms": "O9–H13", "length_ang": 1.362, "bond_order": 0.31}]}, {"point": "intermediate 2", "what": "an adduct", "molecules": "Si₂H₁₁N₃F⁺ + OH⁻ + 2 H₂O", "free_energy_at_25_C_kJ_per_mol": {"ωB97M-V": -0.9, "PBE0-D3(BJ)": -4.7, "r²SCAN-D4": -12.0, "LC-ωPBE-D3(BJ)": -4.7, "CCSD(T)": 2.7, "ωB97M-V in C-PCM": 4.3}, "energy_without_thermal_terms_by_ωB97M-V_kJ_per_mol": -70.8, "centre": "Si2", "centre's_charge": 1.57, "centre's_neighbours": [{"atoms": "Si2–N4", "group": "NH(Si), which leaves", "length_ang": 1.719, "bond_order": 0.82, "charge": -1.17, "hydrogen_bonds_accepted": 0}, {"atoms": "Si2–N1", "group": "NH₃", "length_ang": 1.991, "bond_order": 0.45, "charge": -0.79, "hydrogen_bonds_accepted": 0, "angle_from_the_leaving_atom": 91}, {"atoms": "Si2–N3", "group": "NH₃", "length_ang": 1.847, "bond_order": 0.57, "charge": -0.82, "hydrogen_bonds_accepted": 0, "angle_from_the_leaving_atom": 116}, {"atoms": "Si2–F6", "group": "F", "length_ang": 1.713, "bond_order": 0.48, "charge": -0.64, "hydrogen_bonds_accepted": 0, "angle_from_the_leaving_atom": 92}, {"atoms": "Si2–H12", "group": "H", "length_ang": 1.478, "bond_order": 0.85, "charge": -0.21, "angle_from_the_leaving_atom": 128}]}, {"point": "saddle 3", "what": "Between the two ends of its descents, Si2–O7 forms and H22 moves from O7 to O9.", "unstable_mode_per_cm": "70i", "that_mode_mostly_changes": ["Si2–O7"], "free_energy_at_25_C_kJ_per_mol": {"ωB97M-V": 15.4, "PBE0-D3(BJ)": 13.9, "r²SCAN-D4": 5.1, "LC-ωPBE-D3(BJ)": 12.4, "CCSD(T)": 19.0, "ωB97M-V in C-PCM": 22.1}, "energy_without_thermal_terms_by_ωB97M-V_kJ_per_mol": -46.1, "centre": "Si2", "centre's_charge": 1.57, "centre's_neighbours": [{"atoms": "Si2–N4", "group": "NH(Si), which leaves", "length_ang": 1.73, "bond_order": 0.76, "charge": -1.2, "hydrogen_bonds_accepted": 0}, {"atoms": "Si2–N1", "group": "NH₃", "length_ang": 1.961, "bond_order": 0.46, "charge": -0.76, "hydrogen_bonds_accepted": 0, "angle_from_the_leaving_atom": 98}, {"atoms": "Si2–N3", "group": "NH₃", "length_ang": 1.921, "bond_order": 0.49, "charge": -0.79, "hydrogen_bonds_accepted": 0, "angle_from_the_leaving_atom": 101}, {"atoms": "Si2–F6", "group": "F", "length_ang": 1.659, "bond_order": 0.55, "charge": -0.61, "hydrogen_bonds_accepted": 0, "angle_from_the_leaving_atom": 106}, {"atoms": "Si2–O7", "group": "OH₂", "length_ang": 2.908, "bond_order": 0.07, "charge": -0.84, "hydrogen_bonds_accepted": 0, "angle_from_the_leaving_atom": 173}, {"atoms": "Si2–H12", "group": "H", "length_ang": 1.48, "bond_order": 0.83, "charge": -0.22, "angle_from_the_leaving_atom": 111}], "other_imaginary_modes_counted_as_real_per_cm": ["62i"]}, {"point": "intermediate 3", "what": "an adduct", "molecules": "Si₂H₁₂N₃OF + 2 H₂O", "free_energy_at_25_C_kJ_per_mol": {"ωB97M-V": -63.6, "PBE0-D3(BJ)": -59.8, "r²SCAN-D4": -68.4, "LC-ωPBE-D3(BJ)": -67.1, "CCSD(T)": -61.2, "ωB97M-V in C-PCM": -53.9}, "energy_without_thermal_terms_by_ωB97M-V_kJ_per_mol": -145.5, "centre": "Si2", "centre's_charge": 1.56, "centre's_neighbours": [{"atoms": "Si2–N4", "group": "NH(Si), which leaves", "length_ang": 1.829, "bond_order": 0.61, "charge": -1.17, "hydrogen_bonds_accepted": 1}, {"atoms": "Si2–N1", "group": "NH₃", "length_ang": 1.996, "bond_order": 0.42, "charge": -0.75, "hydrogen_bonds_accepted": 0, "angle_from_the_leaving_atom": 93}, {"atoms": "Si2–N3", "group": "NH₃", "length_ang": 1.986, "bond_order": 0.43, "charge": -0.75, "hydrogen_bonds_accepted": 0, "angle_from_the_leaving_atom": 93}, {"atoms": "Si2–F6", "group": "F", "length_ang": 1.75, "bond_order": 0.46, "charge": -0.67, "hydrogen_bonds_accepted": 0, "angle_from_the_leaving_atom": 179}, {"atoms": "Si2–O7", "group": "OH", "length_ang": 1.751, "bond_order": 0.57, "charge": -0.91, "hydrogen_bonds_accepted": 1, "angle_from_the_leaving_atom": 90}, {"atoms": "Si2–H12", "group": "H", "length_ang": 1.518, "bond_order": 0.75, "charge": -0.29, "angle_from_the_leaving_atom": 92}]}, {"point": "saddle 4", "what": "Between the two ends of its descents, H25 moves from O8 to N4.", "unstable_mode_per_cm": "605i", "that_mode_mostly_changes": ["O8–H25", "N4–H25"], "free_energy_at_25_C_kJ_per_mol": {"ωB97M-V": -29.3, "PBE0-D3(BJ)": -33.0, "r²SCAN-D4": -44.0, "LC-ωPBE-D3(BJ)": -37.5, "CCSD(T)": -25.3, "ωB97M-V in C-PCM": -20.4}, "energy_without_thermal_terms_by_ωB97M-V_kJ_per_mol": -106.0, "note": "By ωB97M-V, with the thermal terms, it lies under a neighbouring minimum, and so is no barrier from that side.", "centre": "Si2", "centre's_charge": 1.56, "centre's_neighbours": [{"atoms": "Si2–N4", "group": "NH₂(Si), which leaves", "length_ang": 1.924, "bond_order": 0.51, "charge": -1.02, "hydrogen_bonds_accepted": 0}, {"atoms": "Si2–N1", "group": "NH₃", "length_ang": 1.991, "bond_order": 0.43, "charge": -0.75, "hydrogen_bonds_accepted": 0, "angle_from_the_leaving_atom": 91}, {"atoms": "Si2–N3", "group": "NH₃", "length_ang": 1.961, "bond_order": 0.46, "charge": -0.77, "hydrogen_bonds_accepted": 0, "angle_from_the_leaving_atom": 92}, {"atoms": "Si2–F6", "group": "F", "length_ang": 1.722, "bond_order": 0.48, "charge": -0.66, "hydrogen_bonds_accepted": 0, "angle_from_the_leaving_atom": 179}, {"atoms": "Si2–O7", "group": "OH", "length_ang": 1.738, "bond_order": 0.58, "charge": -0.91, "hydrogen_bonds_accepted": 1, "angle_from_the_leaving_atom": 88}, {"atoms": "Si2–H12", "group": "H", "length_ang": 1.509, "bond_order": 0.76, "charge": -0.28, "angle_from_the_leaving_atom": 90}], "other_changing_bonds": [{"atoms": "N4–H25", "length_ang": 1.193, "bond_order": 0.54}, {"atoms": "O8–H25", "length_ang": 1.35, "bond_order": 0.32}]}, {"point": "intermediate 4", "what": "an adduct", "molecules": "Si₂H₁₃N₃OF⁺ + OH⁻ + H₂O", "free_energy_at_25_C_kJ_per_mol": {"ωB97M-V": -25.1, "PBE0-D3(BJ)": -26.5, "r²SCAN-D4": -35.9, "LC-ωPBE-D3(BJ)": -32.2, "CCSD(T)": -21.2, "ωB97M-V in C-PCM": -14.3}, "energy_without_thermal_terms_by_ωB97M-V_kJ_per_mol": -107.7, "centre": "Si2", "centre's_charge": 1.57, "centre's_neighbours": [{"atoms": "Si2–N4", "group": "NH₂(Si), which leaves", "length_ang": 1.962, "bond_order": 0.47, "charge": -0.98, "hydrogen_bonds_accepted": 0}, {"atoms": "Si2–N1", "group": "NH₃", "length_ang": 1.989, "bond_order": 0.44, "charge": -0.75, "hydrogen_bonds_accepted": 0, "angle_from_the_leaving_atom": 90}, {"atoms": "Si2–N3", "group": "NH₃", "length_ang": 1.947, "bond_order": 0.47, "charge": -0.77, "hydrogen_bonds_accepted": 0, "angle_from_the_leaving_atom": 91}, {"atoms": "Si2–F6", "group": "F", "length_ang": 1.713, "bond_order": 0.49, "charge": -0.65, "hydrogen_bonds_accepted": 0, "angle_from_the_leaving_atom": 179}, {"atoms": "Si2–O7", "group": "OH", "length_ang": 1.734, "bond_order": 0.59, "charge": -0.91, "hydrogen_bonds_accepted": 1, "angle_from_the_leaving_atom": 87}, {"atoms": "Si2–H12", "group": "H", "length_ang": 1.505, "bond_order": 0.76, "charge": -0.28, "angle_from_the_leaving_atom": 89}]}, {"point": "saddle 5", "what": "Between the two ends of its descents, Si2–N4 breaks and H20 moves from O7 to O9.", "unstable_mode_per_cm": "119i", "that_mode_mostly_changes": ["Si2–N4"], "free_energy_at_25_C_kJ_per_mol": {"ωB97M-V": -13.7, "PBE0-D3(BJ)": -12.6, "r²SCAN-D4": -26.4, "LC-ωPBE-D3(BJ)": -14.2, "CCSD(T)": -5.1, "ωB97M-V in C-PCM": -3.4}, "energy_without_thermal_terms_by_ωB97M-V_kJ_per_mol": -86.1, "centre": "Si2", "centre's_charge": 1.61, "centre's_neighbours": [{"atoms": "Si2–N4", "group": "NH₂(Si), which leaves", "length_ang": 2.588, "bond_order": 0.16, "charge": -1.0, "hydrogen_bonds_accepted": 0}, {"atoms": "Si2–N1", "group": "NH₃", "length_ang": 1.971, "bond_order": 0.44, "charge": -0.76, "hydrogen_bonds_accepted": 0, "angle_from_the_leaving_atom": 89}, {"atoms": "Si2–N3", "group": "NH₃", "length_ang": 1.958, "bond_order": 0.46, "charge": -0.77, "hydrogen_bonds_accepted": 0, "angle_from_the_leaving_atom": 88}, {"atoms": "Si2–F6", "group": "F", "length_ang": 1.666, "bond_order": 0.54, "charge": -0.63, "hydrogen_bonds_accepted": 0, "angle_from_the_leaving_atom": 174}, {"atoms": "Si2–O7", "group": "OH", "length_ang": 1.645, "bond_order": 0.77, "charge": -0.98, "hydrogen_bonds_accepted": 0, "angle_from_the_leaving_atom": 82}, {"atoms": "Si2–H12", "group": "H", "length_ang": 1.479, "bond_order": 0.8, "charge": -0.25, "angle_from_the_leaving_atom": 74}], "other_changing_bonds": [{"atoms": "O7–H20", "length_ang": 1.04, "bond_order": 0.63}, {"atoms": "O9–H20", "length_ang": 1.506, "bond_order": 0.23}]}, {"point": "the products' complex", "molecules": "SiH₉N₂O₂F + SiH₅N + H₂O", "free_energy_at_25_C_kJ_per_mol": {"ωB97M-V": -95.3, "PBE0-D3(BJ)": -86.4, "r²SCAN-D4": -99.0, "LC-ωPBE-D3(BJ)": -93.3, "CCSD(T)": -91.7, "ωB97M-V in C-PCM": -85.9}, "energy_without_thermal_terms_by_ωB97M-V_kJ_per_mol": -168.0, "centre": "Si2", "centre's_charge": 1.59, "centre's_neighbours": [{"atoms": "Si2–N4", "group": "NH₂(Si), which leaves", "length_ang": 4.323, "bond_order": 0, "charge": -1.02, "hydrogen_bonds_accepted": 1}, {"atoms": "Si2–N1", "group": "NH₃", "length_ang": 2.006, "bond_order": 0.42, "charge": -0.75, "hydrogen_bonds_accepted": 0}, {"atoms": "Si2–N3", "group": "NH₃", "length_ang": 2.025, "bond_order": 0.39, "charge": -0.77, "hydrogen_bonds_accepted": 0}, {"atoms": "Si2–F6", "group": "F", "length_ang": 1.735, "bond_order": 0.47, "charge": -0.64, "hydrogen_bonds_accepted": 1}, {"atoms": "Si2–O7", "group": "OH", "length_ang": 1.741, "bond_order": 0.6, "charge": -0.96, "hydrogen_bonds_accepted": 0}, {"atoms": "Si2–O9", "group": "OH", "length_ang": 1.746, "bond_order": 0.57, "charge": -0.91, "hydrogen_bonds_accepted": 1}, {"atoms": "Si2–H12", "group": "H", "length_ang": 1.509, "bond_order": 0.78, "charge": -0.3}]}], "net_reaction": {"about": "That bond's reaction with the neutral reagent, between separate molecules in the continuum with no explicit water, each at 1 mol/L but for water, which is pure. Against eight measured equilibria, ωB97M-V's net reactions are 28 kJ/mol (109%) too favourable for the four in which HF replaces a borate's OH, and 6 (47%) off on average for the rest. Against the NBS tables (Wagman et al., J. Phys. Chem. Ref. Data 11, Suppl. 2, 1982), ωB97M-V in SMD hydrates a lone HF 14 kJ/mol (43%) too weakly, and a water 4 kJ/mol (16%) too strongly, which by itself makes the side with HF too high.", "smiles": "F + N[SiH](N)N[SiH3] >> N[SiH3] + N[SiH](N)F", "free_energy_at_25_C_kJ_per_mol": {"ωB97M-V": -83.6, "PBE0-D3(BJ)": -78.4, "r²SCAN-D4": -86.9, "LC-ωPBE-D3(BJ)": -79.2, "CCSD(T)": -81.4, "ωB97M-V in C-PCM": -84.4}, "energy_without_thermal_terms_by_ωB97M-V_kJ_per_mol": -76.7}, "other_saddles_or_held_points": {"about": "These are the structures' own B3LYP-D4 energies, with no thermal terms, above the reactants' complex. None is on the paths above.", "list": [{"between": ["intermediate 3", "a side reaction's product"], "is_a_saddle": true, "energy_kJ_per_mol": -11.4, "changing_bonds_ang": ["Si–F 2.46", "Si–F 2.50"]}, {"between": ["intermediate 4", "an adduct"], "is_a_saddle": true, "energy_kJ_per_mol": -10.1, "changing_bonds_ang": ["N–H 1.27", "O–H 1.25"]}, {"between": ["the products' complex", "an adduct"], "is_a_saddle": true, "energy_kJ_per_mol": -6.9, "changing_bonds_ang": ["Si–N 2.51"]}, {"between": ["intermediate 3", "an adduct"], "is_a_saddle": true, "energy_kJ_per_mol": -3.1, "changing_bonds_ang": ["Si–F 2.57"]}, {"between": ["intermediate 1", "an adduct"], "is_a_saddle": true, "energy_kJ_per_mol": 35.4, "changing_bonds_ang": ["Si–O 2.59"]}, {"between": ["intermediate 3", "an adduct"], "is_a_saddle": true, "energy_kJ_per_mol": 38.6, "changing_bonds_ang": ["N–H 1.32", "O–H 1.20"]}]}, "starts_in_the_search": 8944, "series": ["Si–NHSiH₃, with NH₂ or H on the centre, in which what changes is the number of H groups on the centre", "SiH(NH₂)₂–NHSiH₃ with each etchant"], "structures_ang": {"the separate cluster": ["N -0.659 -1.493 -0.637", "Si -0.789 0.217 -0.692", "N -2.111 0.606 0.335", "N 0.803 0.772 -0.296", "Si 1.946 0.053 0.782", "H -1.496 -2.073 -0.642", "H 0.117 -1.971 -1.088", "H -1.130 0.868 -1.985", "H -2.544 1.525 0.260", "H -2.123 0.285 1.303", "H 1.072 1.676 -0.686", "H 3.010 1.050 1.065", "H 1.311 -0.352 2.064", "H 2.592 -1.163 0.217"], "the reactants' complex": ["N 0.347 0.328 1.522", "Si 1.229 -0.874 0.473", "N 2.742 -0.119 0.213", "N 0.398 -1.081 -0.993", "Si -0.705 -2.333 -1.479", "F -0.206 2.495 0.145", "O -2.356 -0.558 1.382", "O 1.969 2.310 -1.338", "O -2.398 1.342 -0.586", "H 0.813 0.524 2.416", "H 0.190 1.259 1.015", "H 1.177 -2.130 1.243", "H 3.406 -0.593 -0.401", "H 3.239 0.272 1.014", "H 0.520 -0.320 -1.668", "H -0.228 -3.006 -2.714", "H -2.059 -1.791 -1.750", "H -0.774 -3.316 -0.373", "H -0.614 -0.026 1.728", "H -2.486 0.126 0.675", "H -2.994 -0.332 2.075", "H 2.353 1.528 -0.888", "H 1.128 2.460 -0.834", "H -3.119 1.986 -0.542", "H -1.571 1.849 -0.336"], "saddle 1": ["N 1.715 -0.634 0.594", "Si 0.427 0.036 1.732", "N -0.519 -1.291 2.198", "N -0.251 1.437 1.037", "Si -1.515 1.702 -0.127", "F -0.609 -0.787 -0.667", "O -2.556 -2.407 -0.209", "O 2.627 1.263 -1.345", "O 0.760 -0.147 -2.763", "H 2.434 -1.190 1.070", "H 1.225 -1.232 -0.087", "H 1.211 0.462 2.908", "H -1.200 -1.722 1.575", "H -0.782 -1.388 3.177", "H 0.050 2.294 1.505", "H -2.675 0.801 0.050", "H -1.992 3.085 0.169", "H -1.085 1.722 -1.544", "H 0.169 -0.389 -1.992", "H -2.237 -3.294 -0.430", "H -1.802 -1.795 -0.445", "H 2.185 0.108 0.028", "H 2.268 2.139 -1.136", "H 1.953 0.847 -1.942", "H 0.202 0.378 -3.356"], "intermediate 1": ["N 0.579 1.437 1.170", "Si 1.639 -0.089 0.358", "N 1.737 0.841 -1.127", "N 0.294 -1.150 0.634", "Si 0.187 -2.801 0.154", "F 2.569 -1.379 -0.326", "O -2.544 -0.105 1.635", "O -0.655 0.383 -2.488", "O -1.976 1.608 -0.449", "H 1.138 2.293 1.218", "H 0.306 1.218 2.133", "H 2.631 0.137 1.439", "H 1.677 1.857 -1.085", "H 2.491 0.580 -1.762", "H -0.571 -0.773 1.025", "H -1.166 -3.282 0.548", "H 1.185 -3.683 0.815", "H 0.320 -3.014 -1.313", "H -0.287 1.665 0.658", "H -2.407 0.535 0.898", "H 0.234 0.482 -2.036", "H -0.823 -0.571 -2.503", "H -2.352 0.402 2.438", "H -2.617 2.250 -0.787", "H -1.589 1.159 -1.246"], "saddle 2": ["N 0.063 1.646 1.930", "Si 1.198 0.240 1.041", "N 0.926 1.174 -0.498", "N 0.017 -0.956 1.419", "Si 0.074 -2.636 0.998", "F 2.201 -0.909 0.258", "O 0.701 -0.740 -2.820", "O -1.900 -0.470 -1.990", "O -1.560 1.666 -0.527", "H -0.180 1.401 2.895", "H -0.812 1.801 1.400", "H 2.302 0.689 1.916", "H -0.214 1.467 -0.579", "H 1.472 2.041 -0.548", "H -0.830 -0.672 1.908", "H 0.105 -2.874 -0.467", "H -1.169 -3.248 1.536", "H 1.234 -3.344 1.596", "H 0.545 2.550 1.976", "H -0.254 -0.686 -2.559", "H 0.729 -0.408 -3.729", "H -2.182 -1.179 -1.393", "H 1.154 0.618 -1.335", "H -1.833 0.362 -1.409", "H -1.787 2.467 -1.020"], "intermediate 2": ["N -0.005 1.628 1.836", "Si 1.193 0.237 1.065", "N 1.000 1.135 -0.537", "N 0.022 -0.981 1.382", "Si 0.126 -2.663 0.970", "F 2.262 -0.883 0.332", "O 0.645 -0.774 -2.753", "O -1.912 -0.385 -1.888", "O -1.588 1.741 -0.464", "H -0.349 1.377 2.769", "H -0.821 1.791 1.201", "H 2.255 0.725 1.969", "H -0.017 1.500 -0.630", "H 1.637 1.935 -0.630", "H -0.854 -0.710 1.825", "H 0.232 -2.901 -0.491", "H -1.131 -3.292 1.451", "H 1.270 -3.346 1.625", "H 0.478 2.526 1.941", "H -0.307 -0.681 -2.485", "H 0.687 -0.417 -3.652", "H -2.210 -1.077 -1.281", "H 1.163 0.512 -1.347", "H -1.835 0.467 -1.316", "H -1.939 2.535 -0.892"], "saddle 3": ["N 1.257 0.049 -2.134", "Si 0.525 -0.268 -0.343", "N -0.619 -0.171 1.198", "N 1.589 -1.546 0.133", "Si 1.665 -3.171 -0.441", "F -0.734 -1.008 -1.131", "O -1.096 1.872 -1.461", "O -1.182 3.120 3.001", "O -2.210 2.016 0.873", "H 1.200 -0.745 -2.779", "H 2.241 0.332 -2.083", "H 1.077 1.053 0.032", "H -1.319 0.632 1.108", "H -0.071 0.019 2.043", "H 2.097 -1.374 1.003", "H 1.476 -3.175 -1.913", "H 2.992 -3.746 -0.106", "H 0.627 -4.069 0.140", "H -1.147 -1.032 1.374", "H -1.733 1.465 -2.066", "H 0.742 0.826 -2.563", "H -1.601 1.965 -0.580", "H -3.169 1.884 0.903", "H -1.614 2.685 2.189", "H -0.990 2.386 3.602"], "intermediate 3": ["N -1.877 1.838 -0.340", "Si -0.078 0.985 -0.479", "N 1.775 0.306 -0.707", "N -0.480 -0.270 0.790", "Si -0.439 0.162 2.459", "F 0.296 2.179 -1.702", "O -0.677 -0.076 -1.737", "O 1.106 -2.612 0.745", "O 0.217 -2.662 -1.954", "H -2.033 2.503 -1.103", "H -2.637 1.152 -0.381", "H 0.447 1.943 0.575", "H 1.814 -0.615 -1.153", "H 2.258 0.222 0.192", "H -1.264 -0.877 0.540", "H -0.982 -0.962 3.268", "H -1.229 1.379 2.810", "H 0.958 0.417 2.898", "H 2.330 0.944 -1.284", "H -0.636 0.335 -2.611", "H -1.992 2.360 0.534", "H 0.597 -2.794 -1.060", "H 2.042 -2.375 0.827", "H -0.132 -1.737 -1.909", "H 0.616 -1.744 0.783"], "saddle 4": ["N -1.890 1.709 -0.283", "Si -0.088 0.930 -0.614", "N 1.711 0.248 -0.991", "N -0.317 -0.303 0.844", "Si -0.129 0.387 2.463", "F 0.092 2.032 -1.926", "O -0.811 -0.261 -1.654", "O 1.457 -2.099 0.560", "O -0.014 -2.924 -1.527", "H -2.586 1.029 0.040", "H -1.874 2.470 0.403", "H 0.500 1.935 0.345", "H 1.822 0.009 -1.981", "H 1.929 -0.608 -0.447", "H -1.209 -0.803 0.752", "H -0.523 -0.642 3.456", "H -0.984 1.584 2.641", "H 1.293 0.741 2.654", "H 2.428 0.945 -0.773", "H -0.879 0.040 -2.570", "H -2.261 2.108 -1.151", "H 0.567 -2.789 -0.730", "H 1.638 -2.547 1.398", "H -0.365 -2.015 -1.665", "H 0.492 -1.175 0.756"], "intermediate 4": ["N -1.888 1.724 -0.299", "Si -0.087 0.948 -0.629", "N 1.694 0.231 -0.953", "N -0.358 -0.309 0.853", "Si -0.140 0.387 2.482", "F 0.112 2.045 -1.929", "O -0.812 -0.248 -1.653", "O 1.557 -2.130 0.468", "O -0.057 -2.942 -1.475", "H -2.592 1.048 0.012", "H -1.876 2.482 0.390", "H 0.486 1.933 0.355", "H 1.832 0.012 -1.944", "H 1.872 -0.653 -0.416", "H -1.268 -0.774 0.761", "H -0.528 -0.639 3.478", "H -1.000 1.580 2.629", "H 1.288 0.732 2.636", "H 2.422 0.904 -0.696", "H -0.862 0.032 -2.578", "H -2.248 2.130 -1.169", "H 0.579 -2.793 -0.717", "H 1.900 -2.554 1.266", "H -0.398 -2.033 -1.626", "H 0.371 -1.111 0.753"], "saddle 5": ["N -1.842 2.027 -0.517", "Si -0.080 1.171 -0.739", "N 1.684 0.326 -0.824", "N -0.662 -0.442 1.200", "Si -0.287 0.262 2.749", "F 0.358 2.311 -1.872", "O -0.804 -0.015 -1.618", "O 1.406 -2.429 0.185", "O 0.271 -2.276 -2.077", "H -1.756 3.002 -0.213", "H -2.385 2.025 -1.387", "H 0.345 1.857 0.500", "H 1.971 0.131 -1.789", "H 1.728 -0.582 -0.326", "H -1.645 -0.665 1.033", "H -0.627 -0.606 3.909", "H -1.046 1.528 2.880", "H 1.170 0.532 2.780", "H 2.402 0.932 -0.419", "H -0.355 -0.935 -1.798", "H -2.417 1.551 0.184", "H 0.950 -2.471 -0.750", "H 2.161 -3.033 0.148", "H -0.433 -2.928 -2.202", "H -0.107 -1.271 0.961"], "the products' complex": ["N 1.107 -0.167 -1.010", "Si 0.880 -1.206 0.691", "N 1.733 -2.727 -0.340", "N -1.805 2.177 0.511", "Si -1.064 3.572 -0.200", "F 0.205 0.226 1.400", "O 0.663 -2.218 2.092", "O -2.322 0.014 -1.311", "O -0.651 -1.718 0.025", "H 0.480 -0.455 -1.768", "H 0.917 0.823 -0.836", "H 2.275 -0.761 1.055", "H 2.743 -2.611 -0.463", "H -2.637 2.331 1.082", "H -1.173 1.529 0.995", "H 0.066 3.093 -1.036", "H -0.525 4.570 0.767", "H -2.067 4.262 -1.048", "H 1.599 -3.594 0.187", "H 1.329 -2.046 2.770", "H 2.063 -0.218 -1.372", "H -2.224 0.824 -0.756", "H 1.329 -2.887 -1.268", "H -1.185 -2.177 0.687", "H -1.737 -0.639 -0.854"]}, "run_times": ["search by a learned potential (OrbMol-v2) plus a model of solvation (25 atoms): 553 s on 32 vCPUs (AMD EPYC).", "convergence of saddles, with the descents to their ends, by B3LYP-D4 in C-PCM water, in PySCF, 11 runs (25 atoms): 282 to 1,019 s each on 8 vCPUs (AMD EPYC, Intel Xeon).", "relaxation of the lowest candidates by B3LYP-D4 in C-PCM water, in PySCF, 7 runs (25 atoms): 247 to 378 s each on 8 vCPUs (AMD EPYC, Intel Xeon).", "vibrations by B3LYP-D4 in C-PCM water, in PySCF, 11 runs (25 atoms): 462 to 900 s each on 16 vCPUs (AMD EPYC, Intel Xeon).", "search by a learned potential (OrbMol-v2) plus a model of solvation, 2 runs (11 to 14 atoms): 139 to 238 s each on 16 vCPUs (AMD EPYC).", "relaxation of the lowest candidates by B3LYP-D4 in C-PCM water, in PySCF, 5 runs (2 to 14 atoms): 12 to 135 s each on 4 vCPUs (AMD EPYC).", "vibrations by B3LYP-D4 in C-PCM water, in PySCF, 5 runs (2 to 14 atoms): 7 to 225 s each on 4 vCPUs (AMD EPYC).", "search by a learned potential (OrbMol-v2) plus a model of solvation, 3 runs (2 to 9 atoms): 11 to 38 s each on 4 vCPUs (AMD EPYC).", "def2-TZVPD single points in PySCF, in four functionals in SMD water, and in ωB97M-V also in C-PCM and a vacuum, 16 runs (2 to 25 atoms): 11 to 724 s each on 4 vCPUs (AMD EPYC, Intel Xeon)."]}